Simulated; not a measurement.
{"material": "Hf0.5Zr0.5O2 with Ba on 3.12% of the cation sites and compensating vacancies on 1.56% of the O sites, as a (111) film at -1% biaxial strain", "series": ["Hf0.5Zr0.5O2 with 1 X on cation sites and 1 anion vacancy, in a cell of 32 formula units, as a (111) film at -1% strain: the element X changes", "Hf0.5Zr0.5O2 with 1 Ba on cation sites and 1 anion vacancy, in a cell of 32 formula units, as a (111) film: the strain changes", "Fluorite oxides with 1 Ba on cation sites and 1 anion vacancy, in a cell of 32 formula units, as a (111) film at -1% strain: the host changes"], "method": "Plane-wave PAW DFT in our DFT code, with static nuclei, in a neutral periodic cell of 32 formula units, Zr16Hf15BaO63. Structures were searched with the learned potential PET-MAD, which also proposed the steps, and relaxed on r²SCAN+rVV10's forces at the k-point (¼, ¼, ¼). Values in r²SCAN, PBEsol and LDA are each relaxed again in that functional, on its own lattice, and HSE06's are single points on the r²SCAN+rVV10 structures. Energies, gaps and charges are taken on four k-points that include Γ, after a search for lower electronic states, which also tries spin in the main method, and in the others if the gap is narrow. A gap is between the last filled and the first empty level there, a defect's included. The smooth cutoff is centred at 570 eV, or 510 eV in HSE06. The film is a bulk cell with no surfaces, whose plane is held at this strain from the same composition's stress-free polar phase (positive is tensile). It can stretch and shear out of that plane. The polar phase's long axis is a, its polar and spacer layers alternate along b, and its polar axis is c. Space groups are those of the pure oxides. The starting state was tested for a plateau by relaxing its atoms further, towards 0.001 eV/Å, and then its cell if they moved, and any fall of over 0.5 meV per formula unit was kept. The reversed states and any minimum on a route weren't tested so. The cations are in one fixed quasi-random arrangement. Coordinations are Hoppe's effective ones, with their weighted bond lengths. The dopants' and vacancies' sites aren't searched again in the reversed state, so it can differ in energy. Uniform reversal is a climbing elastic band on which the rows of anions along c are held in step, as is the ions' net shift along a and b. The atoms are otherwise free. A barrier is its top over the starting state. That top wasn't tested for a second unstable direction, so a lower way may lie beside it. The polarisation is half the charge that a reversal moves along c, by Berry phases. Those phases, and the images' and the reversed state's energies, are at (¼, ¼, ¼). The steepest slope is the field along c at which the band's own path would run downhill throughout. Nothing is relaxed in a field, so it only estimates the intrinsic coercive field. Real films switch by nuclei and moving walls, at lower fields. The free path holds no atoms, and its barrier depends on the cell's size. It was searched with PET-MAD, on which its way between the saddles rests. The other methods have only the saddle that is highest in the main one.", "known_errors": ["The checks against measurements give mean differences, for r²SCAN+rVV10 unless another method is named. Our marks were set beforehand. A value's is in brackets, and changes between compositions or stresses have to be within 50% of their size, with 80% going the right way.", "The polarisation by the tetragonal route, against spontaneous ones inferred from Y-doped HfO2 films: 12% off on 3 values (mark 20%). This met our marks.", "That polarisation, against √3 times the remanent one of (111) HfO2 films with Ce, Y or Zr: 2.1 times as large on 5 values (mark 20%); the changes are 46% off; 2 of 2 go the right way. This missed our marks. A remanent value counts only the part of a film that is polar and switches.", "The steepest slope of a uniform reversal's energy against its polarisation, on the route where it's least, against the coercive fields along c of (111) HfO2 films with Ce, Y or Zr: 7.7 times as large on 5 values (mark 50%). This missed our marks. Films switch by nuclei and moving walls.", "Barriers have no measured values. Other dopants weren't checked, nor the effects of vacancies or strain.", "VASP's r²SCAN+rVV10 differs by 4% on 22 barriers (of 74 meV per formula unit on average).", "In undoped crystals, on 24 barriers (of 106 meV per formula unit on average), the differences from the RPA are 5% for r²SCAN+rVV10, 7% for r²SCAN, 5% for PBEsol, 9% for LDA and 12% for HSE06.", "The free path is searched twice, the second time harder, and the lower sound one is kept. ", "Our DFT code warns that the Berry phases' mesh is coarse, but 2×2×4 k-points changed 15 polarisations by 0.3% at most.", "Another quasi-random arrangement of the dopants changed 48 uniform barriers by 11% on average, and 37 meV per formula unit at most."], "starting_state": {"r²SCAN+rVV10": {"a_b_c_A": [5.247, 5.025, 5.069], "angles_deg": [89.3, 89.4, 89.3], "volume_per_cation_site_A3": 33.4, "by_element": {"Ba": {"coordination": 7.0, "bond_A": 2.588, "bader_charge_e": 1.52}, "Hf": {"coordination": 6.7, "bond_A": 2.122, "bader_charge_e": 2.72}, "Zr": {"coordination": 6.6, "bond_A": 2.137, "bader_charge_e": 2.68}, "O": {"coordination": 3.3, "bond_A": 2.13, "bader_charge_e": -1.35}}, "mean_anion_shifts_from_fluorite_A": {"tetragonal_along_a": 0.35, "polar_along_c": 0.298, "antipolar_along_c": 0.294}, "mean_stress_in_the_plane_GPa": -4.0}, "gap_eV": {"r²SCAN+rVV10": 4.33, "HSE06": 5.41}}, "uniform_reversal": {"by the tetragonal structure": {"motion": "The threefold oxygens go back through their fluorite sites, and the same layers end polar.", "no_band_to_a_reversed_state": "In r²SCAN+rVV10 the reversed state relaxed to a structure nearer to the tetragonal phase. It ended 0.33 Å rms from the pure tetragonal phase, with 2 atoms over 0.7 Å from its sites, and 47% of the way to the polar phase."}, "with the layers changing roles": {"motion": "The spacer layers turn polar as the polar ones turn into spacers. Halfway is the Pbcn structure, or the tetragonal one where the antipolar shift vanishes.", "barrier_meV_per_formula_unit": {"r²SCAN+rVV10": 65.1, "r²SCAN": 59.6, "PBEsol": 59.7, "LDA": 61.3, "HSE06": 55.6}, "polarisation_uC_per_cm2": {"r²SCAN+rVV10": 50.8, "r²SCAN": 48.5, "PBEsol": 50.9, "LDA": 53.1}, "steepest_slope_as_a_field_there_and_back_MV_per_cm": {"r²SCAN+rVV10": [11.6, 8.2], "r²SCAN": [10.6, 7.7], "PBEsol": [10.8, 7.8], "LDA": [11.2, 7.3]}, "reversed_state's_energy_meV_per_formula_unit": {"r²SCAN+rVV10": 35.5, "r²SCAN": 31.6, "PBEsol": 32.4, "LDA": 37.0}, "antipolar_shift_near_halfway_A": {"r²SCAN+rVV10": 0.06, "r²SCAN": 0.07, "PBEsol": 0.03, "LDA": 0.02}, "r²SCAN+rVV10": {"polarisation_normal_to_the_film_uC_per_cm2": 29.9, "anions'_mean_travel_against_the_cations_A": 0.549, "effective_charge_of_an_anion_over_that_travel_e": -1.96, "images": {"charge_switched_uC_per_cm2": [0.0, 8.1, 15.8, 24.3, 33.7, 44.8, 54.6, 61.5, 74.1, 80.6, 87.6, 94.5, 101.5], "energy_meV_per_formula_unit": [0.0, 9.6, 27.7, 44.5, 55.1, 58.6, 57.0, 59.4, 65.1, 62.2, 52.5, 41.1, 35.5], "largest_force_left_eV_per_A": 0.06}}, "top": {"r²SCAN+rVV10": {"a_b_c_A": [5.254, 5.065, 5.094], "angles_deg": [88.6, 89.0, 88.8], "volume_per_cation_site_A3": 33.87, "by_element": {"Ba": {"coordination": 7.0, "bond_A": 2.554, "bader_charge_e": 1.53}, "Hf": {"coordination": 6.3, "bond_A": 2.114, "bader_charge_e": 2.73}, "Zr": {"coordination": 6.2, "bond_A": 2.128, "bader_charge_e": 2.69}, "O": {"coordination": 3.1, "bond_A": 2.123, "bader_charge_e": -1.36}}, "mean_anion_shifts_from_fluorite_A": {"tetragonal_along_a": 0.307, "polar_along_c": -0.094, "antipolar_along_c": 0.118}, "mean_stress_in_the_plane_GPa": -2.9}, "gap_eV": {"r²SCAN+rVV10": 4.35, "HSE06": 5.46}}}, "across the cation planes": {"motion": "The threefold oxygens go on through a plane of cations, by the Pbcm structure. That moves charge the opposite way to the other two routes.", "barrier_meV_per_formula_unit": {"r²SCAN+rVV10": 136.3, "r²SCAN": 147.7, "PBEsol": 138.1, "LDA": 135.1, "HSE06": 162.9}, "polarisation_uC_per_cm2": {"r²SCAN+rVV10": 62.7, "r²SCAN": 64.2, "PBEsol": 62.9, "LDA": 62.6}, "steepest_slope_as_a_field_there_and_back_MV_per_cm": {"r²SCAN+rVV10": [16.8, 16.0], "r²SCAN": [17.7, 16.8], "PBEsol": [18.4, 17.1], "LDA": [19.1, 17.7]}, "reversed_state's_energy_meV_per_formula_unit": {"r²SCAN+rVV10": -1.7, "r²SCAN": -1.3, "PBEsol": -1.5, "LDA": -2.0}, "r²SCAN+rVV10": {"polarisation_normal_to_the_film_uC_per_cm2": 36.9, "anions'_mean_travel_against_the_cations_A": 0.651, "effective_charge_of_an_anion_over_that_travel_e": -2.04, "images": {"charge_switched_uC_per_cm2": [0.0, 7.6, 17.6, 29.8, 44.1, 62.0, 80.1, 94.9, 107.4, 117.6, 125.4], "energy_meV_per_formula_unit": [0.0, 8.3, 35.8, 78.1, 118.0, 136.1, 117.6, 76.3, 34.9, 6.9, -1.7], "largest_force_left_eV_per_A": 0.06}}, "top": {"r²SCAN+rVV10": {"a_b_c_A": [5.277, 4.976, 5.012], "angles_deg": [90.5, 89.6, 89.5], "volume_per_cation_site_A3": 32.9, "by_element": {"Ba": {"coordination": 7.1, "bond_A": 2.617, "bader_charge_e": 1.52}, "Hf": {"coordination": 6.1, "bond_A": 2.11, "bader_charge_e": 2.71}, "Zr": {"coordination": 6.0, "bond_A": 2.119, "bader_charge_e": 2.67}, "O": {"coordination": 3.0, "bond_A": 2.105, "bader_charge_e": -1.35}}, "mean_anion_shifts_from_fluorite_A": {"tetragonal_along_a": 0.363, "polar_along_c": 0.613, "antipolar_along_c": 0.612}, "mean_stress_in_the_plane_GPa": -2.3}, "gap_eV": {"r²SCAN+rVV10": 4.12, "HSE06": 5.16}}}}, "easiest_uniform_route": {"r²SCAN+rVV10": "with the layers changing roles", "r²SCAN": "with the layers changing roles", "PBEsol": "with the layers changing roles", "LDA": "with the layers changing roles", "HSE06": "with the layers changing roles"}, "lowest_free_path_found": {"search": "PET-MAD relaxed 8 paths, towards 2 reversed states. The one that was kept, by its r²SCAN+rVV10 top, began as the route across the cation planes, taken by single rows of oxygen. It has 8 high summits in PET-MAD, of which r²SCAN+rVV10 refined 1.", "barrier_meV_per_formula_unit": {"r²SCAN+rVV10": 38.1, "r²SCAN": 37.5, "PBEsol": 34.8, "LDA": 38.5, "HSE06": 37.7}, "PET-MAD": {"deepest_well_on_the_way_under_both_polar_states_meV_per_formula_unit": 16}, "r²SCAN+rVV10": {"barrier_eV_per_cell": 1.22, "barrier_over_the_lowest_uniform_one": 0.59, "rows_of_oxygen_at_the_top": {"under a fifth of the way": 4, "on their way": 4, "over four fifths of the way": 0}}, "top": {"r²SCAN+rVV10": {"a_b_c_A": [5.218, 5.047, 5.127], "angles_deg": [88.4, 89.1, 89.4], "volume_per_cation_site_A3": 33.73, "by_element": {"Ba": {"coordination": 6.9, "bond_A": 2.593, "bader_charge_e": 1.53}, "Hf": {"coordination": 6.5, "bond_A": 2.12, "bader_charge_e": 2.72}, "Zr": {"coordination": 6.6, "bond_A": 2.138, "bader_charge_e": 2.68}, "O": {"coordination": 3.3, "bond_A": 2.128, "bader_charge_e": -1.35}}, "mean_anion_shifts_from_fluorite_A": {"tetragonal_along_a": 0.333, "polar_along_c": 0.434, "antipolar_along_c": 0.437}, "mean_stress_in_the_plane_GPa": -1.4}, "gap_eV": {"r²SCAN+rVV10": 4.32, "HSE06": 5.4}}}, "changes": {"from": "Hf0.5Zr0.5O2 with Ba on 3.12% of the cation sites and compensating vacancies on 1.56% of the O sites, as a (111) film at 0% biaxial strain", "the barrier to uniform reversal with the layers changing roles, in meV per formula unit": {"r²SCAN+rVV10": -2.1, "r²SCAN": -4.2, "PBEsol": -2.9, "LDA": -1.5, "HSE06": -5.5, "methods_agree_on_the_sign": "too close to tell"}, "the barrier to uniform reversal across the cation planes, in meV per formula unit": {"r²SCAN+rVV10": -7.2, "r²SCAN": -6.6, "PBEsol": -6.8, "LDA": -8.3, "HSE06": -7.2, "methods_agree_on_the_sign": "yes"}, "the barrier on the lowest free path found, in meV per formula unit": {"r²SCAN+rVV10": -11.1, "r²SCAN": -10.8, "PBEsol": -10.4, "LDA": -10.9, "HSE06": -10.9, "methods_agree_on_the_sign": "yes"}, "the polarisation that reverses across the cation planes, in μC/cm²": {"r²SCAN+rVV10": -1.2, "r²SCAN": -1.3, "PBEsol": -1.2, "LDA": -1.2, "methods_agree_on_the_sign": "yes"}}, "r²SCAN+rVV10_structure_at_the_top_with_the_layers_changing_roles": {"cell_A": [[10.506, 0.146, 0.106], [0.067, 10.13, 0.106], [0.067, 0.146, 10.186]], "fractional_positions": {"Ba": "0.9821 0.9774 0.9969", "Hf": "0.0111 0.9990 0.5334; 0.9909 0.2659 0.7803; 0.0095 0.4880 0.5217; 0.9845 0.7605 0.2830; 0.2586 0.2567 0.5261; 0.2595 0.7595 0.5281; 0.4824 0.2501 0.2704; 0.4925 0.2540 0.7680; 0.5074 0.5004 0.0244; 0.5039 0.4914 0.5235; 0.4871 0.7543 0.2765; 0.7445 0.0257 0.7625; 0.7505 0.2597 0.0342; 0.7616 0.2685 0.5323; 0.7477 0.7452 0.0391", "Zr": "0.9832 0.2460 0.2680; 0.0104 0.5017 0.0348; 0.0163 0.7298 0.7534; 0.2325 0.9957 0.2737; 0.2531 0.0070 0.7712; 0.2563 0.2490 0.0289; 0.2414 0.4990 0.2777; 0.2531 0.4979 0.7850; 0.2623 0.7548 0.0331; 0.5113 0.0021 0.0224; 0.5038 0.9956 0.5236; 0.4973 0.7440 0.7629; 0.7403 0.0071 0.2787; 0.7421 0.5018 0.2856; 0.7539 0.5172 0.7848; 0.7615 0.7680 0.5360", "O": "0.1540 0.1197 0.1349; 0.0731 0.1064 0.3749; 0.1687 0.1016 0.6075; 0.1071 0.1271 0.8520; 0.1001 0.3683 0.1542; 0.1460 0.3700 0.4035; 0.1090 0.3644 0.6478; 0.1514 0.3711 0.9014; 0.1672 0.6039 0.1253; 0.0803 0.6117 0.3803; 0.1560 0.6179 0.6393; 0.1028 0.6134 0.8868; 0.1152 0.8494 0.1623; 0.1408 0.8683 0.4070; 0.1149 0.8682 0.6487; 0.1727 0.8619 0.8873; 0.4085 0.1392 0.1271; 0.3267 0.1442 0.3732; 0.4067 0.1366 0.6328; 0.3504 0.1359 0.8833; 0.3506 0.3826 0.1495; 0.3963 0.3827 0.4018; 0.3563 0.3811 0.6500; 0.4059 0.3822 0.8983; 0.4125 0.6385 0.1353; 0.3295 0.6432 0.3795; 0.4057 0.6324 0.6288; 0.3558 0.6318 0.8848; 0.3553 0.8883 0.1481; 0.3917 0.8833 0.4012; 0.3634 0.8782 0.6474; 0.4284 0.8797 0.8945; 0.6526 0.1124 0.1293; 0.5753 0.1076 0.3732; 0.6493 0.1321 0.6239; 0.5967 0.1280 0.8789; 0.5976 0.3622 0.1472; 0.6437 0.3689 0.4041; 0.6084 0.3813 0.6552; 0.6557 0.3932 0.9058; 0.6555 0.6027 0.1365; 0.5795 0.6113 0.3820; 0.6550 0.6322 0.6430; 0.6071 0.6414 0.8985; 0.5971 0.8582 0.1418; 0.6428 0.8677 0.4025; 0.6149 0.8855 0.6584; 0.7142 0.9042 0.9163; 0.8870 0.1445 0.1396; 0.8231 0.1476 0.3847; 0.9083 0.1442 0.6321; 0.8382 0.1607 0.8726; 0.8476 0.3898 0.1506; 0.8956 0.3852 0.4030; 0.8575 0.3929 0.6537; 0.9034 0.4034 0.8997; 0.9102 0.6411 0.1355; 0.8273 0.6471 0.3853; 0.9100 0.6356 0.6250; 0.8555 0.6698 0.8792; 0.8384 0.8676 0.1687; 0.8939 0.8905 0.4118; 0.8695 0.8881 0.6710"}}, "run_times": ["tighter r²SCAN+rVV10 relaxations of the phases in our DFT code, 6 runs (95 atoms): 46 to 114 s each on 8 vCPUs (AMD EPYC 9755, Intel Xeon).", "one route's r²SCAN+rVV10 relaxations and elastic bands in our DFT code, with starts and steps from PET-MAD, 3 runs (95 atoms): 886 to 1,199 s each on 8 vCPUs (AMD EPYC 9755).", "a search for paths with PET-MAD, and its r²SCAN+rVV10 saddles in our DFT code, 2 runs (95 atoms): 952 to 953 s each on 16 vCPUs (Intel Xeon 6975P-C).", "r²SCAN+rVV10 single points in our DFT code, with a search for lower electronic states and Bader charges (95 atoms): 1,459 s on 8 vCPUs (AMD EPYC 9755).", "the phases, bands and saddle relaxed again in r²SCAN, in our DFT code, with steps from PET-MAD (95 atoms): 1,252 s on 8 vCPUs (AMD EPYC 9755).", "tighter r²SCAN relaxations of the phases in our DFT code (95 atoms): 327 s on 8 vCPUs (AMD EPYC 9755).", "r²SCAN single points in our DFT code, with a search for lower electronic states (95 atoms): 884 s on 8 vCPUs (AMD EPYC 9755).", "the phases, bands and saddle relaxed again in PBEsol, in our DFT code, with steps from PET-MAD (95 atoms): 1,703 s on 8 vCPUs (AMD EPYC 9755).", "tighter PBEsol relaxations of the phases in our DFT code (95 atoms): 225 s on 8 vCPUs (AMD EPYC 9755).", "PBEsol single points in our DFT code, with a search for lower electronic states (95 atoms): 190 s on 8 vCPUs (AMD EPYC 9755).", "the phases, bands and saddle relaxed again in LDA, in our DFT code, with steps from PET-MAD (95 atoms): 1,896 s on 8 vCPUs (AMD EPYC 9755).", "tighter LDA relaxations of the phases in our DFT code (95 atoms): 191 s on 8 vCPUs (AMD EPYC 9755).", "LDA single points in our DFT code, with a search for lower electronic states (95 atoms): 169 s on 8 vCPUs (AMD EPYC 9755).", "HSE06 single points in our DFT code, with a search for lower electronic states (95 atoms): 65 s on one H100.", "r²SCAN+rVV10 single points in our DFT code, with a search for lower electronic states and Berry phases (95 atoms): 2,537 s on 8 vCPUs (Intel Xeon Platinum 8488C).", "r²SCAN single points in our DFT code, with a search for lower electronic states and Berry phases (95 atoms): 1,279 s on 8 vCPUs (AMD EPYC 9755).", "PBEsol single points in our DFT code, with a search for lower electronic states and Berry phases (95 atoms): 363 s on 8 vCPUs (AMD EPYC 9755).", "LDA single points in our DFT code, with a search for lower electronic states and Berry phases (95 atoms): 407 s on 8 vCPUs (AMD EPYC 9755)."]}